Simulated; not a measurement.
{"material": "amorphous SiO₂/largely crystalline HfO₂ with an oxide layer of 50% Dy and 50% Zr, at 10.9×10¹⁴ cations/cm²", "family": "thinner and thicker dipole layers between amorphous silica and largely crystalline hafnia", "design": {"dopant": "Dy", "codopant": "Zr", "share": 50, "cations": 12}, "added_cations_1e14_per_cm2": {"Dy": 5.44, "Zr": 5.44}, "method": "Learned potentials made this structure. NEP89 quenched the two films, and PET-MAD relaxed them, and then, with every mass set to 25 u, melted the middle of the stack at 5000 K, held it at 3200 K for 4.5 ps, cooled it to 1400 K in 9 ps and then to 100 K, and relaxed it. r²SCAN in our DFT code at 500 eV (PAW, Γ point, dipole correction) then relaxed it for up to 12 steps, towards 0.12 eV/Å. Atoms tagged 0 stayed where the potentials put them, and those tagged 2 moved as one body. The undoped stacks' and crystalline oxides' values were calculated beforehand in our DFT code, with the same PAW files. A threshold shift is the vacuum step of a blank, which is the same stack with a layer of HfO₂, less this stack's. The learned potential is poor for open 4f shells, so it melted Y in place of Dy, and only the DFT relaxation tells the two apart. There Dy is trivalent, with its 4f electrons held in the core, so their levels are left out of the gap. The blank's layer has as many cations as this one. What HSE06 adds to the blank is taken from a blank with eight. No cell was tested for whether bonds still join the silica to the hafnia.", "check_against_measurements": "At this dose the method failed its check. With La, Al and Y, mean shifts from the blank were 0.37 V off, where predicting no shift gives 0.29, though the three came out in the measured order. From the stack with no layer, which wasn't the check's zero, they were 0.20 V off. The measured values were interpolated or scaled from other doses, and the other elements and quantities are unchecked at this one. Measured with Dy alone, in other stacks: about −0.25 V from a 1 nm cap, of which an unknown share reached the interface (Van Elshocht et al., Journal of Vacuum Science and Technology B 27, 209, 2009). No measured shift was compared for Zr.", "limits": "There is no silicon channel, gate metal or fixed charge, and the layer was put at the interface by hand. The potentials have no explicit long-range electrostatics. PET-MAD's energies favour large dipoles more than r²SCAN's do, so it probably exaggerates differences between layers. The slab's free faces can set its gap. The melt's height is fixed by an assumed volume for each oxide, which the added thickness mostly repeats.", "note": "This is one small glass. Its step scatters from glass to glass by 0.6 to 1.2 V, depending on the layer, so only the mean of many is a prediction. A state's shares are as our DFT code divides it among the atoms, and another division would give other shares.", "caution": "Some of these results are doubtful; see the notes after them.", "zero_of_the_shifts": "The blank only adds HfO₂ to HfO₂, which should shift nothing, yet its vacuum step lies 0.41 ± 0.05 V from that of the stack with no layer, for an unknown cause. So the zero of these shifts is unsure by about that much, and those from the blank were mostly more negative than the measured ones. This layer's mean shift is negative from the blank and positive from the stack with no layer, so the calculation doesn't show which way it moves a threshold.", "threshold_shift_of_all_cells_V": {"mean": -0.297, "standard_error": 0.068, "cells": 128, "mean_from_the_stack_with_no_layer": 0.113}, "r2SCAN": {"vacuum_step_hafnia_less_silica_eV": -0.123, "slab_gap_eV": 4.155, "highest_filled_state_shares": {"Si": 0.01, "O": 0.95, "Hf": 0.03, "Dy": 0.01, "Zr": 0.0}, "lowest_empty_state_shares": {"Si": 0.21, "O": 0.6, "Hf": 0.01, "Dy": 0.05, "Zr": 0.14}, "threshold_shift_V": -1.306, "largest_force_left_eV_per_angstrom": 0.81, "dopants": {"Dy": {"effective_coordination_number": 5.31, "oxygen_bond_angstrom": 2.267, "share_of_its_oxygens_on_Si": 0.48, "share_of_its_oxygens_on_Hf": 0.41}, "Zr": {"effective_coordination_number": 5.63, "oxygen_bond_angstrom": 2.097, "share_of_its_oxygens_on_Si": 0.36, "share_of_its_oxygens_on_Hf": 0.57}}, "Si_O_Si_bridges": 39, "oxygens_on_one_Si": 18, "O_O_bonds": 0}, "structure_from_the_learned_potentials": {"cell_angstrom": [10.5, 10.5, 31.0], "elements": "Si Si O O O Si O Si Si O O Si O O Si O O O O O O Si O O Si Si Si Si O O O Si O O O O Si O Si O O O O O Si O O O Si O O Si O Si O O Si O O O Si O Si O O O O O Si O Si O O O O Hf O Hf O Hf O O Hf O Hf Hf O O Hf O O O Hf O Hf O Hf O O O Hf O Hf O Hf Hf O Hf O O O O O O O O O O O O Hf O O O O Hf Hf O O Hf O O O Hf Hf Hf O Hf O O Hf O O O O O Dy O Zr O O O O O O Dy O O O Zr O O O O O Zr Zr O Zr Dy O Dy O O Dy Dy Zr", "tags": "011011000100011110110110101111011001110111111100100100111010000011000100212111112222122221121212211111221112212111212121221212121222212221112211111111111111111111111111111111111", "positions_angstrom": [[5.265, 9.789, 6.452], [7.452, 5.845, 9.494], [1.677, 6.206, 13.809], [4.364, 3.748, 6.857], [8.564, 5.349, 10.589], [10.133, 6.913, 17.696], [2.082, 4.79, 7.508], [4.171, 7.804, 8.466], [0.012, 1.104, 7.179], [3.193, 9.29, 12.077], [4.382, 6.175, 8.185], [0.307, 8.926, 6.188], [2.952, 1.602, 7.662], [1.669, 0.124, 17.32], [10.381, 8.154, 11.367], [9.672, 3.048, 11.271], [4.873, 4.995, 13.244], [5.263, 8.869, 7.83], [10.213, 4.294, 13.524], [10.418, 9.629, 12.045], [6.665, 4.502, 8.978], [7.63, 9.64, 13.078], [1.788, 2.927, 9.383], [0.81, 10.486, 6.291], [10.384, 10.356, 13.498], [8.231, 9.89, 6.424], [0.478, 5.67, 12.903], [2.916, 7.95, 11.196], [10.063, 7.042, 12.507], [10.49, 1.482, 13.331], [0.596, 0.721, 8.677], [7.117, 6.018, 16.509], [3.551, 4.698, 15.564], [3.448, 6.298, 5.816], [4.139, 8.991, 5.526], [6.318, 10.192, 13.867], [3.783, 0.234, 11.514], [6.388, 2.915, 11.133], [2.056, 1.378, 8.995], [2.849, 3.832, 12.546], [9.307, 8.301, 10.052], [7.376, 8.278, 12.337], [6.462, 6.998, 9.98], [4.072, 1.275, 12.753], [9.946, 4.491, 10.542], [4.446, 4.459, 10.481], [1.498, 8.148, 5.396], [10.365, 4.466, 8.984], [9.655, 2.855, 12.893], [6.758, 9.815, 5.766], [2.825, 8.132, 7.607], [5.678, 3.573, 9.858], [8.307, 6.558, 8.277], [2.994, 7.885, 5.999], [3.967, 8.213, 9.978], [2.809, 0.662, 10.249], [3.884, 4.929, 11.937], [8.932, 0.849, 6.816], [1.373, 7.895, 10.73], [9.318, 9.075, 5.498], [3.603, 5.219, 7.077], [0.397, 2.699, 7.069], [4.455, 2.186, 7.464], [5.073, 0.924, 6.627], [5.856, 6.001, 17.535], [0.684, 5.179, 11.337], [5.297, 2.321, 8.863], [10.45, 8.149, 7.606], [1.056, 3.74, 8.177], [3.44, 6.559, 11.868], [9.045, 8.014, 8.435], [8.076, 9.159, 7.857], [1.959, 5.775, 25.544], [2.131, 7.065, 21.227], [8.954, 5.775, 25.54], [6.458, 0.201, 18.269], [3.763, 3.343, 20.733], [3.733, 5.563, 21.368], [9.105, 7.214, 21.694], [7.396, 0.849, 21.468], [8.948, 2.965, 25.6], [1.953, 0.524, 25.55], [0.205, 1.816, 25.178], [0.209, 0.563, 23.594], [5.697, 3.289, 19.935], [8.961, 9.654, 24.08], [8.959, 0.526, 25.552], [0.205, 3.289, 23.792], [3.706, 7.064, 25.176], [7.268, 4.525, 19.851], [0.311, 4.591, 19.94], [5.456, 8.214, 25.603], [7.421, 5.817, 21.473], [5.452, 0.524, 25.536], [1.925, 9.024, 16.077], [7.214, 0.557, 23.594], [1.957, 4.402, 24.073], [9.276, 2.085, 17.469], [4.027, 5.571, 19.357], [8.968, 9.882, 21.965], [3.784, 1.292, 21.664], [4.931, 9.976, 21.86], [8.952, 4.4, 24.074], [7.192, 5.811, 23.594], [0.281, 6.057, 21.352], [3.466, 8.71, 21.026], [3.838, 8.525, 19.149], [5.449, 4.404, 24.077], [1.959, 2.967, 25.601], [9.025, 4.687, 21.909], [1.956, 8.217, 25.602], [1.889, 4.649, 21.921], [3.307, 0.765, 19.811], [5.706, 2.023, 21.569], [7.211, 8.535, 23.791], [5.726, 2.297, 14.428], [5.452, 5.772, 25.555], [7.084, 9.891, 20.155], [3.694, 0.555, 23.589], [8.584, 9.924, 18.065], [5.457, 9.646, 24.073], [5.449, 2.965, 25.601], [1.984, 9.86, 21.955], [3.707, 8.531, 23.783], [7.201, 7.206, 20.013], [3.701, 1.815, 25.17], [1.768, 3.243, 20.254], [3.703, 3.279, 23.775], [4.864, 7.249, 21.231], [7.206, 7.064, 25.178], [0.209, 8.535, 23.781], [0.211, 5.812, 23.589], [7.199, 3.285, 23.781], [0.266, 0.604, 21.458], [0.209, 7.068, 25.172], [1.958, 9.653, 24.075], [3.711, 5.808, 23.592], [5.434, 7.311, 18.992], [7.242, 1.847, 19.563], [1.802, 1.951, 21.825], [7.202, 1.818, 25.172], [8.961, 8.214, 25.604], [5.606, 4.75, 21.883], [2.387, 3.232, 18.299], [2.78, 7.257, 16.403], [0.026, 8.322, 16.868], [2.689, 5.338, 17.485], [3.446, 1.758, 15.672], [6.325, 1.566, 12.517], [10.463, 9.844, 19.881], [7.493, 4.516, 16.135], [8.178, 2.523, 13.505], [0.578, 5.694, 17.362], [0.94, 9.787, 14.534], [7.797, 0.251, 11.875], [7.77, 2.528, 15.704], [4.606, 10.488, 17.272], [6.364, 8.707, 17.825], [10.076, 7.177, 19.323], [8.761, 8.614, 20.229], [6.911, 0.522, 16.308], [5.173, 2.294, 18.268], [6.807, 7.148, 15.388], [8.532, 6.736, 17.203], [9.097, 1.887, 21.421], [10.306, 0.464, 18.137], [4.864, 0.298, 15.285], [0.412, 1.803, 19.63], [3.862, 3.271, 14.243], [3.735, 6.686, 14.497], [3.666, 9.22, 14.958], [9.05, 3.234, 19.542], [5.324, 0.078, 11.011], [8.892, 9.837, 14.145], [6.786, 9.036, 10.435], [7.998, 8.788, 16.224], [3.314, 1.464, 17.874]]}, "structure_after_r2SCAN": {"cell_angstrom": [10.5, 10.5, 31.0], "elements": "Si Si O O O Si O Si Si O O Si O O Si O O O O O O Si O O Si Si Si Si O O O Si O O O O Si O Si O O O O O Si O O O Si O O Si O Si O O Si O O O Si O Si O O O O O Si O Si O O O O Hf O Hf O Hf O O Hf O Hf Hf O O Hf O O O Hf O Hf O Hf O O O Hf O Hf O Hf Hf O Hf O O O O O O O O O O O O Hf O O O O Hf Hf O O Hf O O O Hf Hf Hf O Hf O O Hf O O O O O Dy O Zr O O O O O O Dy O O O Zr O O O O O Zr Zr O Zr Dy O Dy O O Dy Dy Zr", "tags": "011011000100011110110110101111011001110111111100100100111010000011000100212111112222122221121212211111221112212111212121221212121222212221112211111111111111111111111111111111111", "positions_angstrom": [[5.265, 9.789, 6.452], [7.418, 5.866, 9.479], [1.549, 6.053, 13.804], [4.364, 3.748, 6.857], [8.507, 5.357, 10.576], [9.443, 7.453, 17.588], [2.082, 4.79, 7.508], [4.171, 7.804, 8.466], [0.012, 1.104, 7.179], [3.087, 9.166, 12.068], [4.382, 6.175, 8.185], [0.307, 8.926, 6.188], [2.952, 1.602, 7.662], [0.85, 0.647, 17.152], [10.245, 8.228, 11.408], [9.524, 3.023, 11.269], [4.552, 5.288, 13.055], [5.263, 8.869, 7.83], [9.986, 4.298, 13.505], [10.279, 9.64, 12.208], [6.665, 4.502, 8.978], [7.52, 9.774, 13.078], [1.795, 2.925, 9.378], [0.81, 10.486, 6.291], [10.254, 10.368, 13.687], [8.231, 9.89, 6.424], [0.32, 5.648, 12.892], [2.715, 7.96, 11.036], [9.971, 7.053, 12.486], [10.271, 1.5, 13.408], [0.596, 0.721, 8.677], [6.504, 6.326, 16.491], [3.386, 5.057, 15.496], [3.448, 6.298, 5.816], [4.139, 8.991, 5.526], [6.166, 10.277, 13.88], [3.669, 0.099, 11.486], [6.27, 2.978, 11.139], [2.056, 1.378, 8.995], [2.739, 3.796, 12.263], [9.183, 8.365, 10.067], [7.309, 8.379, 12.365], [6.418, 7.026, 9.946], [3.872, 1.106, 12.743], [9.858, 4.451, 10.528], [4.371, 4.494, 10.321], [1.498, 8.148, 5.396], [10.365, 4.466, 8.984], [9.442, 2.84, 12.9], [6.758, 9.815, 5.766], [2.825, 8.132, 7.607], [5.631, 3.609, 9.82], [8.307, 6.558, 8.277], [2.994, 7.885, 5.999], [3.88, 8.293, 9.934], [2.74, 0.597, 10.238], [3.678, 4.998, 11.713], [8.932, 0.849, 6.816], [1.17, 8.07, 10.616], [9.318, 9.075, 5.498], [3.603, 5.219, 7.077], [0.397, 2.699, 7.069], [4.455, 2.186, 7.464], [5.073, 0.924, 6.627], [5.237, 6.374, 17.486], [0.556, 5.149, 11.344], [5.297, 2.321, 8.863], [10.45, 8.149, 7.606], [1.056, 3.74, 8.177], [3.01, 6.456, 11.441], [9.045, 8.014, 8.435], [8.076, 9.159, 7.857], [0.733, 6.367, 25.23], [0.952, 7.648, 20.824], [7.728, 6.366, 25.226], [5.494, 0.497, 18.033], [2.486, 3.945, 20.437], [2.478, 6.187, 21.055], [7.881, 7.737, 21.432], [6.103, 1.386, 21.134], [7.722, 3.557, 25.286], [0.727, 1.116, 25.236], [-1.021, 2.408, 24.864], [-1.017, 1.154, 23.28], [4.43, 3.974, 19.608], [7.735, 10.246, 23.766], [7.733, 1.118, 25.237], [-1.021, 3.881, 23.477], [2.48, 7.656, 24.862], [6.204, 4.905, 19.681], [-1.075, 4.958, 19.673], [4.23, 8.806, 25.289], [6.25, 6.3, 21.168], [4.226, 1.116, 25.222], [1.814, 9.365, 16.503], [5.988, 1.149, 23.28], [0.731, 4.994, 23.758], [8.364, 2.134, 17.118], [3.073, 5.979, 19.031], [7.732, 10.45, 21.656], [2.596, 1.908, 21.378], [3.71, 10.559, 21.514], [7.726, 4.992, 23.76], [5.966, 6.403, 23.28], [-0.969, 6.518, 21.034], [2.198, 9.372, 20.517], [2.508, 9.094, 18.559], [4.223, 4.996, 23.762], [0.733, 3.558, 25.286], [7.853, 5.259, 21.702], [0.73, 8.808, 25.288], [0.647, 5.238, 21.579], [2.293, 1.31, 19.508], [4.502, 2.653, 21.253], [5.985, 9.127, 23.477], [5.277, 2.589, 14.168], [4.226, 6.364, 25.24], [5.89, 10.32, 19.893], [2.468, 1.147, 23.274], [7.568, 10.096, 17.858], [4.231, 10.238, 23.759], [4.223, 3.556, 25.286], [0.797, 10.432, 21.627], [2.481, 9.123, 23.469], [5.982, 7.695, 19.708], [2.475, 2.407, 24.856], [0.483, 3.737, 19.93], [2.477, 3.871, 23.461], [3.561, 7.903, 20.693], [5.98, 7.656, 24.864], [-1.017, 9.127, 23.467], [-1.015, 6.404, 23.275], [5.973, 3.876, 23.467], [-0.961, 1.129, 21.158], [-1.017, 7.66, 24.858], [0.732, 10.244, 23.76], [2.485, 6.4, 23.278], [4.236, 7.716, 18.586], [5.829, 2.281, 19.079], [0.579, 2.496, 21.523], [5.976, 2.41, 24.858], [7.735, 8.806, 25.289], [4.362, 5.4, 21.554], [1.06, 3.652, 17.979], [2.625, 7.503, 16.49], [-0.392, 8.897, 17.118], [1.982, 5.499, 17.116], [2.788, 2.17, 15.319], [6.09, 1.605, 12.453], [9.389, 10.194, 19.707], [7.052, 4.82, 16.379], [7.926, 2.582, 13.482], [-0.04, 6.296, 17.241], [0.802, 9.839, 14.749], [7.66, 0.356, 11.863], [7.111, 2.884, 15.538], [3.642, 11.039, 17.11], [5.248, 9.056, 17.4], [9.004, 7.584, 19.17], [7.586, 9.079, 19.978], [6.015, 0.943, 16.107], [3.747, 3.441, 17.844], [5.996, 7.245, 15.242], [7.887, 7.268, 16.87], [7.795, 2.394, 20.914], [9.464, 0.571, 17.872], [4.219, 0.716, 15.037], [-0.726, 2.158, 19.326], [3.49, 3.688, 14.132], [3.634, 7.027, 14.539], [3.432, 9.42, 14.997], [7.833, 3.523, 18.918], [5.226, 0.058, 11.005], [8.696, 9.936, 14.228], [6.78, 9.06, 10.432], [6.923, 9.164, 15.955], [2.302, 2.081, 17.574]]}, "notes_on_the_results": {"known_limit": "Where our DFT code holds a lanthanide's 4f shell in the core, it uses pslibrary's PAW files with an added f projector. That projector was set by agreement with VASP, so a repeat in VASP isn't wholly independent. "}, "run_times": ["melt and quench of 2 cells with the learned potential PET-MAD, 64 runs (177 atoms): 2,281 to 5,021 s each on 4 vCPUs (AMD EPYC, Intel Xeon).", "r²SCAN relaxation in our DFT code, 128 runs (177 atoms): 111 to 1,542 s each on 16 vCPUs (AMD EPYC, Intel Xeon).", "HSE06 single point in our DFT code, 4 runs (177 atoms): 526 to 774 s each on 16 vCPUs (AMD EPYC)."]}